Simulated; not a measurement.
{"formula": "PuSbO5", "space_group": "C2/c", "property": "band gap", "method": {"name": "HSE06, without phonons or spin–orbit coupling", "program": "dft", "known_error": "We have no test on such magnets, and in our tests on four magnetic dioxides of actinides HSE06 missed the measured gap by 0.3 eV on average."}, "notes": ["Whether the gap is direct is judged in the zone of the magnetic cell, which is twice as large as the crystal's primitive cell and folds its bands.", "Spin–orbit coupling, which is left out, splits a partly filled f shell, and may change this gap markedly.", "The remaining notes are on the crystal's structure and ground state.", "A partly filled 5f shell has several states in r²SCAN, and a calculation can end in one that is up to 0.1 eV per atom above the lowest, with another gap and another ranking of the magnetic orders.", "r²SCAN puts the filled 5f levels of plutonium too high and the empty ones too low, so the real gap may be much wider than r²SCAN's, as it was by 1.5 to 2 eV in our tests of three dioxides.", "r²SCAN can choose the wrong magnetic order, or give one to a crystal that really has none."], "caution": "The crystal's structure or ground state is in some doubt; see the notes after the results.", "values": {"band_gap_eV": 3.13, "gap_type": "indirect", "least_direct_gap_eV": 3.22, "band_gap_with_spin_orbit_eV": null}, "structure": {"cell": {"a": 8.739, "b": 6.451, "c": 7.606, "beta": 115.38}, "sites": [["Pu", "4e", 0, 0.4641, 0.25], ["Sb", "4a", 0, 0, 0], ["O", "4e", 0, 0.0805, 0.25], ["O", "8f", 0.0129, 0.2959, 0.9744], ["O", "8f", 0.2437, 0.471, 0.3688]], "relaxed_in": "r²SCAN", "starting_structure": "a guess, made by putting other elements into another crystal's structure, and relaxing or resizing it with learned potentials"}, "ground_state": {"method": "r²SCAN", "program": "dft", "energy_above_hull_meV_per_atom": 0, "band_gap_eV": 1.35, "band_gap_with_spin_orbit_eV": 1.16, "magnetic_order": "antiferromagnetic"}, "notes_on_the_results": {"notes": ["HSE06 with spin–orbit coupling isn't set up here for magnets. The change that the coupling makes in r²SCAN would leave a gap of 2.94 eV, but what it does to this partly filled shell there needn't hold in HSE06.", "The remaining notes are on the crystal's structure and ground state.", "The ground state's moments on plutonium are the spins alone, without the orbital moments that spin–orbit coupling brings. The real moments on plutonium, and their order, may be quite different, or they may vanish."]}, "run_times": {"this_property": ["HSE06 single point with band energies, 2 runs (28 atoms, 20 k-points, bands at 9 k-points, spin-polarised): 15 to 19 min each on 16 vCPUs (AMD EPYC).", "PBEsol+U single point, 2 runs (28 atoms, 12 k-points, spin-polarised): 25 to 36 s each on 4 vCPUs (AMD EPYC).", "PBEsol+U search for the lowest filling of the orbitals (28 atoms, 12 k-points, spin-polarised, light settings): 1.7 min on 4 vCPUs (AMD EPYC).", "Together these used 9.2 vCPU-hours."]}}